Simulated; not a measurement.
{"series": "The step along [-12-10] on Ru(10-10)", "what_changes": "the terraces' width", "about": "These values are gathered from the members' own records, and the series may have further members that aren't given here. A pair of members is compared in the methods that have both. The methods disagree on it if two put it in opposite orders, each by more than any stated margin, and it's otherwise too close to tell if one is within that margin. Signs are counted likewise. A percentage is null where the mean size is within the margin. Agreement between methods doesn't show that they're right.", "quantities": [{"quantity": "the step's energy, in meV/Å, with its lowest ending", "methods_and_checks": ["Single points in VASP on PBEsol's structures, each stretched to the method's own bulk lattice, at 0 K and with no reconstruction. The slabs are about 18 Å thick, with 0.3 eV of smearing. The method missed our check against 13 measured step energies: r²SCAN+rVV10 was within 20% on Cu, Ag, Pt and Pb, but far off on TiN(111) and Nb(110). Its dipoles were 28% and 76% under two measured ones."], "members": [{"member": "8.5 Å, on (20-21)", "r²SCAN+rVV10": 109.9, "PBEsol": 102.5, "RPBE": 82.2, "LDA": 107.6}, {"member": "12.7 Å, on (30-31)", "r²SCAN+rVV10": 108.2, "PBEsol": 100.7, "RPBE": 80.5, "LDA": 105.6}, {"member": "16.9 Å, on (40-41)", "note": "Of the first ending: In r²SCAN+rVV10, spin lowers the thinner slab by 19 meV for each period of step, so that method's values, which are without spin, aren't of its lowest state. The other methods weren't tried with spin.", "r²SCAN+rVV10": 106.6, "PBEsol": 97.9, "RPBE": 77.9, "LDA": 102.9}], "agreement": {"margin": 3.0, "all methods": {"on_each_member's_sign": {"agree": 3, "disagree": 0}, "on_each_pair's_order": {"agree": 1, "disagree": 0, "too_close_to_tell": 2}}, "PBEsol against r²SCAN+rVV10": {"on_each_member's_sign": {"agree": 3, "disagree": 0}, "on_each_pair's_order": {"agree": 1, "disagree": 0, "too_close_to_tell": 2}, "mean_difference": -7.87, "mean_absolute_difference_as_percent_of_the_mean_size": 7.3, "mean_absolute_difference_in_changes_between_members_as_percent_of_their_mean_size": null}, "RPBE against r²SCAN+rVV10": {"on_each_member's_sign": {"agree": 3, "disagree": 0}, "on_each_pair's_order": {"agree": 1, "disagree": 0, "too_close_to_tell": 2}, "mean_difference": -28.0, "mean_absolute_difference_as_percent_of_the_mean_size": 25.9, "mean_absolute_difference_in_changes_between_members_as_percent_of_their_mean_size": null}, "LDA against r²SCAN+rVV10": {"on_each_member's_sign": {"agree": 3, "disagree": 0}, "on_each_pair's_order": {"agree": 1, "disagree": 0, "too_close_to_tell": 2}, "mean_difference": -2.87, "mean_absolute_difference_as_percent_of_the_mean_size": 2.6, "mean_absolute_difference_in_changes_between_members_as_percent_of_their_mean_size": null}}}, {"quantity": "the step's dipole, in debye for each period, with its lowest ending", "methods_and_checks": ["Single points in VASP on PBEsol's structures, each stretched to the method's own bulk lattice, at 0 K and with no reconstruction. The slabs are about 18 Å thick, with 0.3 eV of smearing. The method missed our check against 13 measured step energies: r²SCAN+rVV10 was within 20% on Cu, Ag, Pt and Pb, but far off on TiN(111) and Nb(110). Its dipoles were 28% and 76% under two measured ones."], "members": [{"member": "8.5 Å, on (20-21)", "r²SCAN+rVV10": -0.049, "PBEsol": -0.043, "RPBE": -0.04, "LDA": -0.041}, {"member": "12.7 Å, on (30-31)", "r²SCAN+rVV10": -0.036, "PBEsol": -0.031, "RPBE": -0.029, "LDA": -0.03}, {"member": "16.9 Å, on (40-41)", "note": "Of the first ending: In r²SCAN+rVV10, spin lowers the thinner slab by 19 meV for each period of step, so that method's values, which are without spin, aren't of its lowest state. The other methods weren't tried with spin.", "r²SCAN+rVV10": -0.031, "PBEsol": -0.028, "RPBE": -0.026, "LDA": -0.026}], "agreement": {"margin": 0.02, "all methods": {"on_each_member's_sign": {"agree": 3, "disagree": 0}, "on_each_pair's_order": {"agree": 0, "disagree": 0, "too_close_to_tell": 3}}, "PBEsol against r²SCAN+rVV10": {"on_each_member's_sign": {"agree": 3, "disagree": 0}, "on_each_pair's_order": {"agree": 0, "disagree": 0, "too_close_to_tell": 3}, "mean_difference": 0.00467, "mean_absolute_difference_as_percent_of_the_mean_size": 12.1, "mean_absolute_difference_in_changes_between_members_as_percent_of_their_mean_size": null}, "RPBE against r²SCAN+rVV10": {"on_each_member's_sign": {"agree": 3, "disagree": 0}, "on_each_pair's_order": {"agree": 0, "disagree": 0, "too_close_to_tell": 3}, "mean_difference": 0.007, "mean_absolute_difference_as_percent_of_the_mean_size": 18.1, "mean_absolute_difference_in_changes_between_members_as_percent_of_their_mean_size": null}, "LDA against r²SCAN+rVV10": {"on_each_member's_sign": {"agree": 3, "disagree": 0}, "on_each_pair's_order": {"agree": 0, "disagree": 0, "too_close_to_tell": 3}, "mean_difference": 0.00633, "mean_absolute_difference_as_percent_of_the_mean_size": 16.4, "mean_absolute_difference_in_changes_between_members_as_percent_of_their_mean_size": null}}}]}